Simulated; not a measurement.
{"formula": "CrMnNiGa", "space_group": "F-43m", "property": "relaxed structure and formation energy", "method": {"name": "r²SCAN", "program": "dft", "known_error": "On magnetic metals in our tests, it missed measured formation enthalpies by 0.08 eV per atom and volumes by 2% on average. Its competing phases and elements may have used any of our builds. Put on one zero, their energies agreed within 0.13 meV per atom in nine of ten, but about one magnetic run in fifty ended in another state."}, "notes": ["A learned potential took the relaxation's first steps, and DFT finished it. No distortion of lower symmetry was looked for, except any that an order of spins or orbitals brings, so the crystal may be unstable against one.", "The hull is built from a list of measured and predicted phases of these elements, in the same method. Most of those were relaxed by a learned potential and then loosely by DFT, which in a few left the potential's cell as it was.", "In our tests the cohesive energies of 22 transition metals missed by 0.4 eV per atom on average, and a compound carries its elements' errors in proportion.", "The states at the Fermi level are averaged over about 0.1 eV.", "Our list of phases has no other structure of this formula, so none was compared.", "r²SCAN puts the magnetic metals Cr, Fe and Co too low in energy beside many of their compounds, so one that has been made can seem unstable, most of all where that element is among its competing phases. In our tests, the formation energies of CoSb, Co₂P, Zr₂Co, HfCo₂, FeGe, FeSi and Cr₃Si lay about 0.1 to 0.2 eV per atom above measured ones, but those of Pt's alloys with Cr or Fe (CrPt₃, FePt, FePt₃ and Fe₃Pt) lay about as far below.", "r²SCAN can give a metal moments that are too large, or that the real one lacks, and can choose the wrong order."], "values": {"formation_energy_eV_per_atom": -0.222, "energy_above_hull_meV_per_atom": 54, "cohesive_energy_eV_per_atom": 3.77, "band_gap_eV": 0.0, "states_at_fermi_level_per_eV_per_atom": 0.63, "unenhanced_sommerfeld_coefficient_mJ_per_K2_per_mol_of_atoms": 1.48, "density_g_per_cm3": 7.63, "volume_Å3_per_atom": 12.8, "magnetic_order": "ferrimagnetic", "kind_of_order_is_decided_in_this_method": true, "net_moment_μB_per_formula_unit": 1.54, "dimensions_of_bonding": 3, "is_polar": false, "nearest_neighbours_Å": {"Cr–Ga": 2.55, "Cr–Mn": 2.55, "Mn–Ni": 2.55}, "neighbours": {"Cr": "4 Mn at 2.55 Å, 4 Ga at 2.55 Å and 6 Ni at 2.95 Å", "Mn": "4 Ni at 2.55 Å, 4 Cr at 2.55 Å and 6 Ga at 2.95 Å", "Ni": "4 Mn at 2.55 Å, 4 Ga at 2.55 Å and 6 Cr at 2.95 Å", "Ga": "4 Cr at 2.55 Å, 4 Ni at 2.55 Å and 6 Mn at 2.95 Å"}, "lowest_mixture_of_other_formulas": [{"formula": "MnNiGa", "space_group": "P6_3/mmc", "share_of_atoms": 0.75, "formation_energy_eV_per_atom": -0.367, "structure_is_from": "the Materials Project"}, {"formula": "Cr", "share_of_atoms": 0.25}], "energy_above_that_mixture_meV_per_atom": 54}, "structure": {"cell": {"a": 5.895}, "sites": [["Cr", "4a", 0, 0, 0], ["Mn", "4c", 0.25, 0.25, 0.25], ["Ni", "4b", 0.5, 0.5, 0.5], ["Ga", "4d", 0.75, 0.75, 0.75]], "relaxed_in": "r²SCAN", "before_relaxation": {"source": "a calculated one from the Alexandria database", "space_group": "F-43m", "cell": {"a": 5.85}, "sites": [["Cr", "4a", 0, 0, 0], ["Mn", "4c", 0.25, 0.25, 0.25], ["Ni", "4b", 0.5, 0.5, 0.5], ["Ga", "4d", 0.75, 0.75, 0.75]]}}, "notes_on_the_results": {"notes": ["The formation energy is relative to antiferromagnetic bcc Cr, antiferromagnetic δ-Mn (lower in r²SCAN than its usual form), ferromagnetic fcc Ni and α-Ga."]}, "run_times": {"relaxation_and_ground_state": ["The learned potential PET-OMat, first guess at the structure, which DFT may not use (4 atoms): 12 s on 4 vCPUs (AMD EPYC).", "r²SCAN single point, 17 runs (spin-polarised): from 7 s (4 atoms, 9×9×9 k-mesh, light settings) to 53 s (16 atoms, 216 k-points, light settings) on 4 vCPUs (AMD EPYC), summing to 4.4 min.", "r²SCAN relaxation, 2 runs (4 atoms, 9×9×9 k-mesh, spin-polarised): 13 s (5 steps) and 14 s (6 steps) on 4 vCPUs (AMD EPYC).", "r²SCAN relaxation, 4 runs (spin-polarised): from 10 s (4 atoms, 16×16×16 k-mesh, 4 steps) to 49 s (8 atoms, 392 k-points, 15 steps) on 16 vCPUs (AMD EPYC), summing to 86 s.", "r²SCAN single point with band energies (4 atoms, 16×16×16 k-mesh, bands at 145 k-points, spin-polarised): 16 s on 4 vCPUs (AMD EPYC).", "Together these used 44 vCPU-minutes."]}}